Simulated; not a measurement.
{"formula": "Tb3SbO7", "space_group": "Cmcm", "property": "relaxed structure and formation energy", "method": {"name": "r²SCAN", "program": "our DFT code", "known_error": "On compounds of trivalent lanthanides with 4f in the core in our tests, it missed measured volumes by 1.5% and five formation enthalpies by 0.1 eV per atom on average. Its competing phases and elements may have used one too. Put on one zero, their energies agreed within 0.13 meV per atom in nine of ten, but about one magnetic run in fifty ended in another state."}, "notes": ["A learned potential took the relaxation's first steps, and DFT finished it. No distortion of lower symmetry was looked for, except any that an order of spins or orbitals brings, so the crystal may be unstable against one.", "The values with spin–orbit coupling rest on a further run, with no atom moved. All the others leave it out. In our tests on six compounds, our DFT code and VASP differed by 0.01 eV per atom on average in the coupling's effect on the formation energy.", "The hull is built from a list of measured and predicted phases of these elements, in the same method. Most of those were relaxed by a learned potential and then loosely by DFT, which in a few left the potential's cell as it was.", "A label such as Tb1 counts that element's sites, in the structure's order.", "The relaxed crystal is itself among the listed phases, one from the Materials Project.", "Tb is calculated as trivalent, with its 4f electrons held in the core, so their moment and levels are left out. Its PAW file is pslibrary's, regenerated with an added f projector that was set by agreement with VASP.", "Holding 4f in the core leaves false steps in formation energy from one lanthanide to the next. In our tests against measurement, and relative to La₂O₃, the sesquioxides in plain r²SCAN are bound too weakly by 0.4 eV for each Pr, 0.25 for Nd and 0.1 for Sm, and too strongly by up to 0.1 for Tb to Er and 0.2 for Tm. Gd's and Lu's, with 4f in the valence, are 0.15 and 0.2 too weak on that scale. The steps are smaller in alloys. The energy above the hull mostly cancels these steps. A frozen 4f shell overstates the lanthanides' contraction. In our r²SCAN tests against measured cells, insulators' volumes were typically 2% too large with Pr or Nd and 1 to 2% too small with Dy to Tm, against 0.5% too large with Y, La or Lu. Tb's filled 4f level can really lie above the anions' bands, and narrow the gap greatly. Tb₂O₃'s measured optical gap is 3.8 eV (quoted by Gillen et al., arXiv:1208.0503), while in our test HSE06 gave 5.1 with Tb's 4f shell frozen.", "The gap in r²SCAN is usually too narrow, unless a real 4f level lies inside it.", "Its values with spin–orbit coupling are our DFT code's without it, plus the changes that VASP finds in r²SCAN, since our DFT code can't add it with our PAW files that hold 4f electrons in the core."], "values": {"formation_energy_eV_per_atom": -3.254, "energy_above_hull_meV_per_atom": 0, "band_gap_eV": 3.67, "gap_is_direct": false, "least_direct_gap_eV": 3.98, "density_g_per_cm3": 8.03, "volume_Å3_per_atom": 13.36, "magnetic_order_without_4f_moments": "none", "formation_energy_with_spin_orbit_eV_per_atom": -3.243, "band_gap_with_spin_orbit_eV": 3.67, "least_direct_gap_with_spin_orbit_eV": 3.98, "dimensions_of_bonding": 3, "is_polar": false, "nearest_neighbours_Å": {"Sb–O": 1.97, "Tb–O": 2.21}, "neighbours": {"Tb1": "8 O (2 at 2.32, 2 at 2.36 and 4 at 2.63 Å) [distorted TbO₈ cube]", "Tb2": "7 O at 2.21 to 2.47 Å", "Sb": "6 O (4 at 1.97 and 2 at 2.00 Å) [SbO₆ octahedron, angles 83 to 97°]", "O1 and O3": "4 Tb at 2.21 to 2.36 Å", "O2": "2 Sb at 2.00 Å (138° apart) and 2 Tb at 2.47 Å", "O4": "1 Sb at 1.97 Å and 3 Tb (1 at 2.29, 1 at 2.41 and 1 at 2.63 Å)"}, "shortest_distances_of_other_pairs_Å": {"Tb–Tb": 3.48, "Tb–Sb": 3.55, "Sb–Sb": 3.74}, "lowest_mixture_of_other_formulas": [{"formula": "TbSbO4", "space_group": "P2_1/c", "share_of_atoms": 0.545, "formation_energy_eV_per_atom": -2.637, "structure_is_from": "the Materials Project"}, {"formula": "Tb2O3", "space_group": "Ia-3", "share_of_atoms": 0.455, "formation_energy_eV_per_atom": -3.871, "structure_is_from": "the Materials Project"}], "energy_above_that_mixture_meV_per_atom": -56}, "structure": {"cell": {"a": 7.447, "b": 10.536, "c": 7.49}, "sites": [["Tb", "4a", 0, 0, 0], ["Tb", "8g", 0.2338, 0.2663, 0.25], ["Sb", "4b", 0, 0.5, 0], ["O", "4c", 0, 0.1365, 0.25], ["O", "4c", 0, 0.4324, 0.25], ["O", "4c", 0, 0.8701, 0.25], ["O", "16h", 0.1955, 0.3759, 0.5299]], "relaxed_in": "r²SCAN", "before_relaxation": {"source": "a calculated one from the Materials Project", "space_group": "Cmcm", "cell": {"a": 7.442, "b": 10.534, "c": 7.485}, "sites": [["Tb", "4a", 0, 0, 0], ["Tb", "8g", 0.2341, 0.2659, 0.25], ["Sb", "4b", 0, 0.5, 0], ["O", "4c", 0, 0.1369, 0.25], ["O", "4c", 0, 0.4326, 0.25], ["O", "4c", 0, 0.8703, 0.25], ["O", "16h", 0.1957, 0.3759, 0.5299]]}}, "measured": ["The measured magnetic order is antiferromagnetic, by magnetic susceptibility, at low temperature (Hinatsu and Doi, Journal of Solid State Chemistry, 2014). The calculation holds the 4f electrons of Tb in the core, and so leaves out their moments.", "The measured Néel temperature is 7.8 K, where the 8-coordinated Tb ions order, by magnetic susceptibility (Hinatsu and Doi, Journal of Solid State Chemistry, 2014). The calculation holds the 4f electrons of Tb in the core, and so leaves out their moments.", "A real order can be non-collinear, or repeat over a longer distance than any of the few arrangements that are calculated."], "notes_on_the_results": {"notes": ["Through its 8 O, Tb1 shares edges with 10 Tb and 2 Sb. Through its 7 O, Tb2 shares edges with 7 Tb and 2 Sb, and corners with 1 Tb and 2 Sb. Through its 6 O, Sb shares edges with 6 Tb, and corners with 4 Tb and 2 Sb (Sb–O–Sb 138°).", "The formation energy is relative to hcp Tb (taken without spin, though weak 5d moments would lower that metal by about 20 meV per atom in r²SCAN with 4f frozen), rhombohedral Sb and O₂ molecules.", "Learned potentials relaxed some other structures of this formula and put them higher, and DFT didn't calculate them, so one may still be lower. Of those with another symmetry than this one, the nearest is in space group P-1, and is estimated to lie about 5 meV per atom higher.", "No moments survive from a start with parallel spins.", "The band gap is indirect, from the zone-boundary point k = (0, 1, 0) to Γ. The least direct gap lies at Γ. Here k is in the reciprocal axes of the conventional cell.", "In VASP's r²SCAN, the gap with spin–orbit coupling is 3.67 eV, against 3.68 eV without it."]}, "run_times": {"relaxation_and_ground_state": ["The learned potential PET-OMat, first guess at the structure, which DFT may not use (22 atoms): 10 s on 4 vCPUs (AMD EPYC).", "Our DFT code, r²SCAN single point, 2 runs (22 atoms): 17 s (36 k-points, spin-polarised) and 21 s (128 k-points) on 4 vCPUs (AMD EPYC).", "Our DFT code, r²SCAN relaxation (22 atoms, 36 k-points, 6 steps): 7 s on 16 vCPUs (AMD EPYC).", "Our DFT code, r²SCAN single point with band energies (22 atoms, 36 k-points, bands at 53 k-points): 12 s on 16 vCPUs (AMD EPYC).", "Our DFT code, r²SCAN single point with band energies (22 atoms, 36 k-points, bands at 8 k-points): 14 s on 4 vCPUs (AMD EPYC)."]}}